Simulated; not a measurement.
{"title": "Next cycle's ligand exchange, on α-cristobalite SiO₂(101) with 4.9 single silanols per nm²: first GaMe₃ binds at O–H and loses Me as CH₄; then H₂O replaces the grafted group's Me with OH, releasing CH₄ (twice); and in this step Hf(NMe₂)₄ binds at the grafted group's O–H and loses NMe₂ as HNMe₂", "sort": "next cycle's ligand exchange", "process": "Steps of this sort occur in a precursor's half-cycle of atomic layer deposition. These molecules and this surface are one of many combinations that were calculated for comparison, and need not be a working process.", "equation": "Ga–O–H* + Hf(NMe₂)₄ → Ga–O–Hf(NMe₂)₃* + HNMe₂", "notation": "A star marks what is bound to the surface. The atoms before a grafted atom count the surface's hydrogens that its ligands have taken, and it may be bonded to more. Me is methyl and NMe₂ is dimethylamido.", "surface": "α-cristobalite SiO₂(101) with 4.9 single silanols per nm², carrying the product of O–H* + GaMe₃ → O–GaMe₂* + CH₄, and then of O–GaMe₂* + H₂O → O–GaMe(OH)* + CH₄, and then of O–GaMe(OH)* + H₂O → O–Ga(OH)₂* + CH₄. Its Ga atom is bonded to one O and one OH of the face's own", "molecules": ["GaMe₃, trimethylgallium (TMGa)", "H₂O, water", "Hf(NMe₂)₄, tetrakis(dimethylamido)hafnium (TDMAH)", "HNMe₂, dimethylamine"], "series": [{"series": "on α-cristobalite SiO₂(101) with 4.9 single silanols per nm²: first GaMe₃ binds at O–H and loses Me as CH₄; then H₂O replaces the grafted group's Me with OH, releasing CH₄ (twice); and in this step M(NMe₂)₄ binds at the grafted group's O–H and loses NMe₂ as HNMe₂", "what_changes": "the central atom M", "here": "Hf"}, {"series": "on α-cristobalite SiO₂(101) with 4.9 single silanols per nm²: first GaMe₃ binds at O–H and loses Me as CH₄; then H₂O replaces the grafted group's Me with OH, releasing CH₄ (twice); and in this step HfL₄ binds at the grafted group's O–H and loses L as HL", "what_changes": "the ligand L", "here": "NMe₂"}, {"series": "on α-cristobalite SiO₂(101) with 4.9 single silanols per nm², at a grafted M–OH: Hf(NMe₂)₄ binds at O–H and loses NMe₂ as HNMe₂", "what_changes": "the hydroxide or amide that is grafted beneath", "here": "Ga(OH)₂"}], "method": {"slab": "The slab was cut from the bulk crystal, with two sheets of tetrahedra. Its lowest layers are held at the bulk's places, and their cut bonds are capped with H. Its top was annealed with the learned potential PET-MAD-S 1.6, and r²SCAN+rVV10 then chose among several forms. The cell has r²SCAN+rVV10's own lattice constants. For this record DFT relaxed all but the 40 held atoms of the slab's 116 (GaSi₃₂H₁₇O₆₆), in a periodic cell of 12.86 by 12.86 Å at 99° (1.63 nm²) that is 27.5 Å high.", "dft": "Plane-wave PAW DFT in our DFT code, with a cutoff of 540 eV (around which the plane waves fade out), the Γ point alone, Gaussian smearing of 0.01 eV and a dipole correction. Each gas is one molecule in a box, at the same cutoff. Structures were converged on r²SCAN+rVV10's own forces, to 0.03 eV/Å unless a doubt says otherwise, by our optimiser, in which a learned potential only chooses the next point. Each energy is then a single point with a search for lower electronic states, magnetic ones included. The values in HSE06-D3(BJ), rev-vdW-DF2, RPBE and ωB97M-V are such single points on r²SCAN+rVV10's structures, and not those methods' own minima or saddles. RPBE has no dispersion term, so can put a state that dispersion binds, as it does a large adsorbed molecule, far too high.", "search": "Paths were searched with the potential PET-MAD (PET-MAD-S 1.6, learned from r²SCAN without spin), with D3(BJ) added. From 6 choices of reacting atoms it relaxed 224 poses with the bonds half made, tried to climb from 32 of them to saddles, and drove the bonds from 20 other starts, and found 38 paths, repeats included. The choices were of these sorts: at an OH bonded to one Ga, with that group's own hydrogen; at an OH bonded to one Ga, with the proton of a neighbour, an OH bonded to one Ga. A second learned potential made 187 further searches for saddles and relaxed 200 poses of the adsorbed gas. The path that is given began as the second potential's proposal. 7 of the lowest paths were then tried in DFT. The record gives one that runs downhill from the gas if there is one, and otherwise the lowest, preferring those without side reactions. Each saddle has a negative curvature in DFT, and was followed down on both sides. A lower path, or another reaction altogether, may exist. Any barrier between the gas and the path's start wasn't searched for in DFT.", "zero_point_terms": "They are harmonic, from the vibrations of 16 atoms at and around the reacting bonds, with all the others held. Each is for r²SCAN+rVV10's own states, and needn't suit a method whose value is between others. None is given for a value whose free molecule isn't wholly among those atoms.", "warnings": "The optimiser's points go through the program's interface for dynamics, which can warn of a trajectory's energy whenever the search jumps to an unrelated structure. A real change of electronic state at a given structure shows against its single point, and is then listed as a doubt."}, "known_errors": ["This sort of step missed our check against measurements. Against 4 measured apparent activation energies, of silanes with silica's OH and of water with Al–CH₃, with zero-point terms added, r²SCAN+rVV10 was off by 0.27 eV on average (31% of their mean size), and too low in 2. On the same structures the error was 0.26 eV (30%) in HSE06-D3(BJ), 0.28 eV (33%) in rev-vdW-DF2, 0.48 eV (56%) in RPBE. Of 5 differences over 0.3 eV between those cases, r²SCAN+rVV10 had the right sign in 3, and was off by 0.45 eV (55%) on average. One reference was measured in supercritical CO₂, and one is our slope through two measured rates. No barrier of a metal precursor, or on a nitride, was checked. As a rough test of energies, one molecule's ligand exchanges in r²SCAN+rVV10 released this share of a whole cycle's measured heat, which includes the film's condensation: 72% for Al₂O₃.", "In 97 random steps of this kind, searched with one potential, a second search with twice the tries found a path more than 0.1 eV lower, or one with no barrier, in 16, where barriers averaged 0.9 eV. Three slower ones hadn't ended, and neither search can find a mechanism that wasn't among its routes.", "On our structures, mostly of non-metals, VASP's single points repeated 133 of r²SCAN+rVV10's barriers to 0.008 eV on average (1% of their mean size), and 159 reaction energies to 0.012 eV (1%). A finer k-mesh moved such values by under 0.01 eV on average (under 1%), and by 0.17 eV at most.", "Energies are electronic ones, extrapolated to no smearing, with no zero-point, thermal or entropy terms and no spin–orbit coupling. They hold for this slab and coverage, and the slab's size wasn't varied for this case."], "doubts": ["Some of these results are doubtful; see the notes after them."], "reacting_bonds": {"site_and_mechanism": "at an OH bonded to one Ga, with that group's own hydrogen", "bonds_to_form": ["H116–N119", "Hf117–O114"], "bonds_to_break": ["O114–H116"], "bonds_free_to_break_or_stay": ["Hf117–N119"]}, "outcome": "One saddle was found on the path. The path's largest rise is from the path's end to the products apart.", "values": [{"quantity": "barrier, with further reactions"}, {"quantity": "saddle's energy from the gas", "definition": "The energy of the saddle less that of the reactants apart. It's negative where the saddle lies below the gas's level.", "eV": {"r²SCAN+rVV10": -1.65, "HSE06-D3(BJ)": -1.65, "rev-vdW-DF2": -1.45, "RPBE": -0.06, "ωB97M-V": -1.61}, "agreement": "The slab's 4 methods with dispersion agree on the sign, and span 0.20 eV, or 12% of r²SCAN+rVV10's value. RPBE, without dispersion, has the same sign as r²SCAN+rVV10."}, {"quantity": "reverse barrier"}, {"quantity": "largest rise", "definition": "Each method's own largest rise from one state to a later one, between the reactants and the products, among the states that it calculated. In r²SCAN+rVV10 it's from the path's end to the products apart.", "eV": {"r²SCAN+rVV10": 1.7, "HSE06-D3(BJ)": 1.65, "rev-vdW-DF2": 1.57, "RPBE": 0.54, "ωB97M-V": 1.76}, "agreement": "The slab's 4 methods with dispersion span 0.19 eV, or 11% of r²SCAN+rVV10's value.", "zero_point_term_to_add_eV": {"r²SCAN+rVV10": -0.11}}, {"quantity": "reaction energy", "definition": "The energy of the products apart less that of the reactants apart. It's negative where the step releases energy. The surface after was relaxed from this path's end, and may not be in its lowest form.", "eV": {"r²SCAN+rVV10": -1.32, "HSE06-D3(BJ)": -1.31, "rev-vdW-DF2": -1.17, "RPBE": -0.34, "ωB97M-V": -1.32}, "agreement": "The slab's 4 methods with dispersion agree on the sign, and span 0.15 eV, or 11% of r²SCAN+rVV10's value. RPBE, without dispersion, has the same sign as r²SCAN+rVV10."}, {"quantity": "reaction energy to the lowest product found", "definition": "The same equation's energy, to the lowest product found, which DFT relaxed from a like state that this or another case had reached on the same face. This case's series take this value. Its route or site, before it relaxed: at an OH on Ga, with the protons on and beside the graft free to move. In it O97 is bonded to H115, Si73 and Hf117; O103 is bonded to Si81, Ga110 and Hf117; O104 is bonded to H112 and Si82; O111 is bonded to H113 and Ga110; H112 is bonded to O104; H113 is bonded to O111; O114 is bonded to H116, Hf117 and Ga110; H115 is bonded to O97; H116 is bonded to O114; Hf117 is bonded to N146, N128, O114, N137, O97 and O103.", "eV": {"r²SCAN+rVV10": -2.28, "HSE06-D3(BJ)": -2.13, "rev-vdW-DF2": -1.93, "RPBE": -0.39, "ωB97M-V": -2.35}, "agreement": "The slab's 4 methods with dispersion agree on the sign, and span 0.42 eV, or 18% of r²SCAN+rVV10's value. RPBE, without dispersion, has the same sign as r²SCAN+rVV10."}, {"quantity": "reaction energy before anything leaves", "definition": "The energy of the path's end less that of the reactants apart.", "eV": {"r²SCAN+rVV10": -3.03, "HSE06-D3(BJ)": -2.96, "rev-vdW-DF2": -2.73, "RPBE": -0.89, "ωB97M-V": -3.08}, "agreement": "The slab's 4 methods with dispersion agree on the sign, and span 0.35 eV, or 12% of r²SCAN+rVV10's value. RPBE, without dispersion, has the same sign as r²SCAN+rVV10."}, {"quantity": "desorption energy of what leaves", "definition": "The energy of the products apart less that of the path's end. It includes the surface's relaxation afterwards, and no barrier to it was searched for.", "eV": {"r²SCAN+rVV10": 1.7, "HSE06-D3(BJ)": 1.65, "rev-vdW-DF2": 1.57, "RPBE": 0.54, "ωB97M-V": 1.76}, "agreement": "The slab's 4 methods with dispersion agree on the sign, and span 0.19 eV, or 11% of r²SCAN+rVV10's value. RPBE, without dispersion, has the same sign as r²SCAN+rVV10.", "zero_point_term_to_add_eV": {"r²SCAN+rVV10": -0.11}}], "notes": ["In the search for the lowest product the protons around the graft could move. So its bridging O usually keeps an H, with a neighbouring group having lost one instead, and the graft can gain a further bond to the surface. The equation shows neither."], "states": {"about": "All of these are r²SCAN+rVV10's, unless a key names another method. An atom's number is its place in the cell, and a bonded neighbour is any atom within about 1.3 times the sum of the covalent radii, which at a saddle can be a mere contact. Energies count from the surface before the step, with any arriving gas far away. An imaginary wavenumber is from DFT's curvature along a direction that the optimiser's model gave, so its size is a lower limit. Stiff vibrations are the harmonic ones above 1300 cm⁻¹, of the atoms around the reacting bonds alone. A slab's gap and edges are those of the whole thin slab at its k-points, surface states and underside included, so they aren't the material's own. Where a molecule has no bound empty level, its LUMO is a state of its box. The dipole is the whole cell's, and is positive where its positive end is on top.", "in_order": [{"state": "the surface before the step", "is": "a minimum", "lengths_Å": {"O114–H116": 0.96}, "stiff_vibrations_per_cm": [3848], "bonded_neighbours_Å": {"O114": "H116 0.96, Ga110 1.81", "H116": "O114 0.96"}, "bader_charges_e": {"O114": -1.24, "H116": 0.58}, "gap_eV": {"r²SCAN+rVV10": 6.1, "HSE06-D3(BJ)": 7.16}, "band_edges_from_the_vacuum_eV": {"r²SCAN+rVV10": {"highest_filled": -7.78, "lowest_empty": -1.68}, "HSE06-D3(BJ)": {"highest_filled": -8.68, "lowest_empty": -1.52}}, "dipole_e_Å": 0.2}, {"state": "the arriving gas", "is": "a molecule of HfC₈H₂₄N₄", "lengths_Å": {"Hf117–N119": 2.03}, "bonded_neighbours_Å": {"Hf117": "N119 2.03, N137 2.03, N146 2.04, N128 2.04", "N119": "C120 1.44, C118 1.45, Hf117 2.03"}, "bader_charges_e": {"Hf117": 2.4, "N119": -1.27}, "homo_lumo_gap_eV": {"r²SCAN+rVV10": 4.44, "HSE06-D3(BJ)": 4.79}}, {"state": "the path's start", "is": "a minimum", "energy_eV": -2.09, "lengths_Å": {"H116–N119": 2.97, "Hf117–O114": 2.14, "O114–H116": 0.97, "Hf117–N119": 2.05}, "bonded_neighbours_Å": {"O114": "H116 0.97, Ga110 1.91, Hf117 2.14", "H116": "O114 0.97", "Hf117": "N137 2.02, N146 2.03, N119 2.05, N128 2.48, O114 2.14", "N119": "C118 1.45, C120 1.45, Hf117 2.05"}, "bader_charges_e": {"O114": -1.3, "H116": 0.62, "Hf117": 2.46, "N119": -1.25, "sum over the atoms from the gas": 0.19}, "gap_eV": {"r²SCAN+rVV10": 3.1, "HSE06-D3(BJ)": 3.85}, "dipole_e_Å": 0.39, "other_bonds_since_the_reactants": "Ga110–N128 formed, and O103–Ga110 and Hf117–N128 parted"}, {"state": "the saddle", "is": "a saddle", "energy_eV": -1.65, "lengths_Å": {"H116–N119": 1.52, "Hf117–O114": 2.14, "O114–H116": 1.08, "Hf117–N119": 2.19}, "angles_deg": {"O114–H116–N119": 138, "Hf117–N119–H116": 71, "H116–O114–Hf117": 80, "N119–Hf117–O114": 68}, "imaginary_wavenumber_per_cm": 441, "bonded_neighbours_Å": {"O114": "H116 1.08, Ga110 1.86, Hf117 2.14", "H116": "O114 1.08, Hf117 2.22", "Hf117": "N137 2.00, N146 2.01, N119 2.19, N128 2.34, O114 2.14, H116 2.22", "N119": "C118 1.46, C120 1.46, Hf117 2.19"}, "bader_charges_e": {"O114": -1.32, "H116": 0.58, "Hf117": 2.45, "N119": -1.25}, "gap_eV": {"r²SCAN+rVV10": 3.88, "HSE06-D3(BJ)": 4.63}, "dipole_e_Å": 0.78, "other_bonds_since_the_reactants": "Ga110–N128 formed, and O103–Ga110 parted"}, {"state": "the path's end", "is": "a minimum", "energy_eV": -3.03, "lengths_Å": {"H116–N119": 1.02, "Hf117–O114": 1.98, "O114–H116": 2.86, "Hf117–N119": 2.38}, "bonded_neighbours_Å": {"O114": "Ga110 1.88, Hf117 1.98", "H116": "N119 1.02", "Hf117": "O114 1.98, N137 2.02, N146 2.03, N128 2.30, N119 2.38", "N119": "H116 1.02, C118 1.48, C120 1.48, Hf117 2.38"}, "bader_charges_e": {"O114": -1.3, "H116": 0.38, "Hf117": 2.47, "N119": -1.12}, "gap_eV": {"r²SCAN+rVV10": 4.12, "HSE06-D3(BJ)": 4.84}, "dipole_e_Å": 0.78, "other_bonds_since_the_reactants": "Ga110–N128 formed, and O103–Ga110 parted"}, {"state": "the surface after the step", "is": "a minimum", "lengths_Å": {"Hf117–O114": 1.94}, "bonded_neighbours_Å": {"O114": "Ga110 1.89, Hf117 1.94", "Hf117": "O114 1.94, N137 2.02, N146 2.02, N128 2.16"}, "bader_charges_e": {"O114": -1.29, "Hf117": 2.43}, "gap_eV": {"r²SCAN+rVV10": 3.81, "HSE06-D3(BJ)": 4.67}, "band_edges_from_the_vacuum_eV": {"r²SCAN+rVV10": {"highest_filled": -5.06, "lowest_empty": -1.25}, "HSE06-D3(BJ)": {"highest_filled": -5.67, "lowest_empty": -1.0}}, "dipole_e_Å": 0.91, "other_bonds_since_the_reactants": "Ga110–N128 formed"}, {"state": "the leaving gas", "is": "a molecule of C₂H₇N", "lengths_Å": {"H116–N119": 1.01}, "bonded_neighbours_Å": {"H116": "N119 1.01", "N119": "H116 1.01, C118 1.45, C120 1.45"}, "bader_charges_e": {"H116": 0.34, "N119": -1.03}, "homo_lumo_gap_eV": {"r²SCAN+rVV10": 5.15, "HSE06-D3(BJ)": 5.61}}]}, "structures": {"about": "Positions in Å of the reacting groups and the atoms that hold them, with the vacuum along +z. The slab is periodic in its plane, so two bonded atoms may be printed a cell apart. The minima and saddles are r²SCAN+rVV10's.", "the path's start": "Ga110 1.93 11.55 15.40; O114 2.88 9.95 15.81; H116 3.47 9.53 15.16; Hf117 1.59 8.84 17.11; C118 2.08 5.92 15.93; N119 2.56 7.10 16.61; C120 3.96 6.96 16.95; H121 2.60 5.76 14.97; H122 2.24 5.02 16.54; H123 1.01 6.01 15.72; H124 4.12 6.12 17.64; H125 4.34 7.87 17.45; H126 4.58 6.79 16.06; C127 1.12 11.99 18.07; N128 0.79 11.18 16.89; C129 -0.64 11.35 16.59; H130 0.63 11.58 18.96; H131 2.20 11.99 18.24; H132 0.81 13.03 17.94; H133 -0.89 10.90 15.63; H134 -0.91 12.41 16.55; H135 -1.25 10.87 17.37; C136 -0.79 8.26 15.45; N137 -0.30 8.21 16.81; C138 -1.30 7.66 17.70; H139 -0.03 8.67 14.77; H140 -1.69 8.88 15.35; H141 -1.04 7.26 15.09; H142 -0.94 7.67 18.74; H143 -2.23 8.24 17.67; H144 -1.55 6.62 17.44; C145 1.78 7.85 19.92; N146 2.15 8.95 19.05; C147 3.18 9.78 19.64; H148 1.12 7.15 19.40; H149 2.67 7.28 20.24; H150 1.26 8.19 20.83; H151 3.58 10.49 18.91; H152 2.81 10.36 20.50; H153 4.02 9.17 20.00", "the saddle": "Ga110 1.92 11.61 15.44; O114 2.80 10.18 16.23; H116 2.99 9.14 16.05; Hf117 1.23 9.30 17.40; C118 2.28 6.60 15.98; N119 2.67 7.80 16.70; C120 3.85 7.54 17.51; H121 3.10 6.24 15.34; H122 2.02 5.78 16.66; H123 1.41 6.78 15.34; H124 3.65 6.80 18.30; H125 4.20 8.45 17.99; H126 4.67 7.15 16.89; C127 0.85 12.39 17.94; N128 0.56 11.46 16.83; C129 -0.83 11.68 16.38; H130 0.21 12.18 18.80; H131 1.89 12.29 18.25; H132 0.70 13.43 17.63; H133 -1.03 11.10 15.48; H134 -1.01 12.74 16.16; H135 -1.54 11.37 17.15; C136 -0.69 8.46 15.36; N137 -0.48 8.43 16.80; C138 -1.55 7.72 17.47; H139 0.14 8.96 14.84; H140 -1.61 8.98 15.09; H141 -0.76 7.44 14.97; H142 -1.38 7.68 18.55; H143 -2.51 8.22 17.30; H144 -1.63 6.70 17.10; C145 0.62 9.02 20.46; N146 1.49 9.45 19.39; C147 2.70 10.07 19.89; H148 -0.29 8.57 20.08; H149 1.12 8.27 21.10; H150 0.34 9.86 21.11; H151 3.34 10.41 19.06; H152 2.47 10.94 20.51; H153 3.29 9.37 20.49", "the path's end": "Ga110 2.34 11.22 15.25; O114 3.20 9.55 15.33; H116 3.13 6.76 14.73; Hf117 2.08 8.56 16.62; C118 2.24 5.37 15.91; N119 3.07 6.59 15.73; C120 4.44 6.33 16.21; H121 2.72 4.50 15.45; H122 2.13 5.18 16.97; H123 1.26 5.53 15.46; H124 4.39 6.10 17.28; H125 5.06 7.21 16.05; H126 4.89 5.49 15.68; C127 2.15 11.37 18.07; N128 1.43 10.75 16.94; C129 0.02 11.13 17.02; H130 1.80 10.97 19.02; H131 3.22 11.16 17.99; H132 2.03 12.45 18.06; H133 -0.51 10.81 16.12; H134 -0.09 12.22 17.11; H135 -0.47 10.67 17.89; C136 -0.80 8.38 15.28; N137 0.18 7.97 16.26; C138 -0.40 7.03 17.21; H139 -0.36 9.04 14.53; H140 -1.64 8.91 15.74; H141 -1.24 7.51 14.76; H142 0.35 6.67 17.92; H143 -1.22 7.48 17.78; H144 -0.80 6.14 16.69; C145 2.21 7.87 19.72; N146 2.85 8.26 18.48; C147 4.23 8.64 18.71; H148 1.14 7.68 19.57; H149 2.66 6.96 20.14; H150 2.30 8.66 20.48; H151 4.71 8.97 17.79; H152 4.30 9.46 19.44; H153 4.82 7.80 19.11"}, "notes_on_the_results": {"doubts": ["The prepared surface is metastable. ", "Off the path, the search met a minimum at -2.23 eV in r²SCAN+rVV10, in which bonds have already changed (Ga110–N137 formed, and Hf117–N137 parted). So there may be an easier way, and no value counts from it.", "By the path's start, Ga110–N128 formed, and Hf117–N128 parted too. The equation doesn't show that, and the energies include it.", "Another proposed path, which might be lower, came to nothing in DFT. It reacted in another way first.", "One of the potential's lowest adsorbed complexes reacted as DFT relaxed it, by this step or another, so there may be a way with no barrier, or a deeper well before the saddle.", "This path's product lies 1.0 eV above the lowest that was found in r²SCAN+rVV10, so the rise to it is this path's alone, and the step's may be far lower."]}, "run_times": ["search for the lowest product with the learned potential PET-MAD and D3(BJ), 4 runs (121 to 153 atoms): 277 to 1,264 s each on 16 vCPUs (AMD EPYC, Intel Xeon).", "first guesses at the step's saddles with the learned potential PET-MAD and D3(BJ), 4 runs (121 to 153 atoms): 405 to 586 s each on 16 vCPUs (AMD EPYC, Intel Xeon).", "relaxations with a learned potential, and not DFT, 5 runs (116 to 153 atoms): 31 to 81 s each on one shared H100.", "checks of the proposed structures with the learned potential PET-MAD and D3(BJ), 5 runs (121 to 153 atoms): 38 to 1,302 s each on 8 vCPUs (AMD EPYC, Intel Xeon).", "r²SCAN+rVV10 relaxation in our DFT code, with the learned potential PET-MAD choosing the steps, 31 runs (112 to 153 atoms): 25 to 382 s each on 16 vCPUs (AMD EPYC, Intel Xeon).", "r²SCAN+rVV10 single point in our DFT code, with a search for lower electronic states, 34 runs (112 to 153 atoms): 40 to 282 s each on 16 vCPUs (AMD EPYC, Intel Xeon).", "r²SCAN+rVV10 relaxation of a molecule in our DFT code, with the learned potential PET-MAD choosing the steps, 4 runs (3 to 13 atoms): 12 to 61 s each on 8 vCPUs (AMD EPYC, Intel Xeon).", "r²SCAN+rVV10 single point of a molecule in our DFT code, with a search for lower electronic states, 4 runs (3 to 13 atoms): 15 to 55 s each on 8 vCPUs (AMD EPYC, Intel Xeon).", "search for the step's paths with the learned potential PET-MAD and D3(BJ) (153 atoms): 8,148 s on 16 vCPUs (AMD EPYC).", "searches for saddles and their ends with a learned potential, and not DFT, 3 runs (153 atoms): 36 to 379 s each on one shared H100.", "turning groups about their bonds, with no energies: 4 s on 4 vCPUs (AMD EPYC).", "r²SCAN+rVV10 relaxation of a molecule in our DFT code, with the learned potential PET-MAD choosing the steps (37 atoms): 97 s on 16 vCPUs (AMD EPYC).", "r²SCAN+rVV10 single point of a molecule in our DFT code, with a search for lower electronic states (37 atoms): 53 s on 16 vCPUs (AMD EPYC).", "r²SCAN+rVV10 search for saddles and their ends in our DFT code, with the learned potential PET-MAD choosing the steps (153 atoms): 3,792 s on 16 vCPUs (AMD EPYC).", "relaxations with the learned potential PET-MAD and D3(BJ), 2 runs (143 atoms): 94 to 334 s each on 16 vCPUs (AMD EPYC, Intel Xeon).", "rev-vdW-DF2 single point in our DFT code, with a search for lower electronic states, 3 runs (116 to 153 atoms): 50 to 82 s each on 16 vCPUs (AMD EPYC).", "RPBE single point in our DFT code, with a search for lower electronic states, 3 runs (116 to 153 atoms): 44 to 51 s each on 16 vCPUs (AMD EPYC).", "HSE06-D3(BJ) single point in our DFT code, with a search for lower electronic states (143 atoms): 27 s on one H100.", "ωB97M-V single point in our DFT code, with a search for lower electronic states (143 atoms): 37 s on one H100.", "rev-vdW-DF2 single point of a molecule in our DFT code, with a search for lower electronic states (37 atoms): 39 s on 16 vCPUs (AMD EPYC).", "RPBE single point of a molecule in our DFT code, with a search for lower electronic states (37 atoms): 22 s on 16 vCPUs (AMD EPYC).", "HSE06-D3(BJ) single point of a molecule in our DFT code, with a search for lower electronic states (37 atoms): 14 s on one H200.", "ωB97M-V single point of a molecule in our DFT code, with a search for lower electronic states (37 atoms): 29 s on one H200.", "rev-vdW-DF2 single point of a molecule in our DFT code, with a search for lower electronic states (10 atoms): 15 s on 8 vCPUs (AMD EPYC).", "RPBE single point of a molecule in our DFT code, with a search for lower electronic states (10 atoms): 8 s on 8 vCPUs (AMD EPYC).", "HSE06-D3(BJ) single point of a molecule in our DFT code, with a search for lower electronic states (10 atoms): 19 s on 8 vCPUs (AMD EPYC).", "ωB97M-V single point of a molecule in our DFT code, with a search for lower electronic states (10 atoms): 45 s on 8 vCPUs (AMD EPYC).", "HSE06-D3(BJ) single point in our DFT code, with a search for lower electronic states, 2 runs (116 to 153 atoms): 19 to 21 s each on one H200.", "ωB97M-V single point in our DFT code, with a search for lower electronic states, 2 runs (116 to 153 atoms): 25 to 36 s each on one H200.", "rev-vdW-DF2 single points on 4 structures in our DFT code, with a search for lower electronic states (153 atoms): 315 s on 16 vCPUs (AMD EPYC).", "RPBE single points on 4 structures in our DFT code, with a search for lower electronic states (153 atoms): 285 s on 16 vCPUs (AMD EPYC).", "HSE06-D3(BJ) single points on 4 structures in our DFT code, with a search for lower electronic states (153 atoms): 72 s on one H200.", "ωB97M-V single points on 4 structures in our DFT code, with a search for lower electronic states (153 atoms): 141 s on one H200.", "r²SCAN+rVV10 force constants by finite differences in our DFT code, 7 runs (37 to 153 atoms): 221 to 1,843 s each on 16 vCPUs (AMD EPYC, Intel Xeon).", "r²SCAN+rVV10 force constants by finite differences in our DFT code (10 atoms): 179 s on 8 vCPUs (AMD EPYC)."]}